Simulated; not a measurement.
{"formula": "Ba2YTaO6", "space_group": "I4/m", "property": "point defect", "of": {"defect": "Y on Ba's site"}, "method": {"name": "r²SCAN supercell at one k-point, searched from several starting structures in PBEsol, relaxed in VASP, given its energies by single points in our DFT code, corrected for its size, and set against HSE06's band edges", "program": "VASP 6.6.1 for the supercells' structures, with our DFT code for their energies, our DFT code for the band edges and the permittivity, and pydefect 0.10.1 for the correction", "known_error": "This sort of defect wasn't checked systematically, but donors' levels deeper than 0.1 eV were 0.4 eV from measured ones on average, and anion vacancies' 0.6 eV; formation energies were 0.5 eV off for Schottky and Frenkel pairs, nearly all in halides, and a like calculation of neutral oxygen vacancies was 0.8 eV off. All those tests but the oxygen vacancies' had VASP's energies for the supercells, and not our DFT code's. The cells weren't relaxed again in our DFT code, which would usually change the energies only slightly. A capture's relaxation and emission peak are more sensitive to that."}, "notes": ["Charges from +1 to −1 were calculated, in a supercell of 60 atoms whose images lie 10.3 Å apart. There, at one mean-value k-point, away from Γ, VASP relaxed twelve defect structures with PBEsol, and then, with r²SCAN, the best at each charge that the defect held. A relaxation stops, often at its first step in the second functional, once it is predicted to gain under 4 meV more in the first or 8 meV in the second, and that gain is counted. One that runs out of steps may have up to 50 meV left. The size correction (after Kumagai and Oba) uses a static permittivity of 34 to 36 by axis.", "The remaining notes are on the crystal's structure and ground state.", "In a wide-gap oxide of Ti, V, Nb, Ta, Mo or W, the gap in r²SCAN is typically 0 to 15% below the measured edge of absorption, by our tests."], "values": {"host_band_gap_eV": 5.06, "stable_charges": [1, 0], "further_charges_may_be_stable": true, "transition_levels": [{"charges": "+1/0", "above_valence_band_eV": 4.64, "below_conduction_band_eV": 0.42, "kind": "electron localised at the defect"}], "formation_energy_with_fermi_level_at_valence_band_top_eV": {"+1": -2.37, "0": 2.28, "-1": 7.85}, "formation_energy_with_fermi_level_in_mid_gap_eV": 0.17, "growth_for_these_energies": {"favours_the_defect": "most", "chemical_potentials_from_elements_at_0_K_eV": {"Y": -2.58, "Ba": -1.9}, "in_equilibrium_with": ["elemental Ta", "solid Y₂O₃ from the Materials Project", "solid Y₃TaO₇ from the Materials Project"]}, "opposite_growth": {"chemical_potentials_from_elements_at_0_K_eV": {"Y": -8.88, "Ba": -4.42}, "in_equilibrium_with": ["O₂ gas at 1000 K and 1 bar", "solid Ba₄Ta₂O₉ from the Materials Project", "solid BaO from the Materials Project"], "adds_to_formation_energy_eV": 3.78}, "unpaired_electrons": {"+1": 0, "0": 1}, "capture_of_a_carrier": {"charge_before": 0, "captures": "hole", "zero_phonon_line_eV": 4.64, "relaxation_energy_eV": 0.89, "mean_phonon_energy_meV": 71, "huang_rhys_factor": 12.4, "classical_barrier_to_nonradiative_capture_eV": 3.98, "emission_peak_if_radiative_eV": 3.76, "emission_width_at_300_K_eV": 0.63}}, "structure": {"cell": {"a": 5.965, "c": 8.48}, "sites": [["Ba", "4d", 0, 0.5, 0.25], ["Y", "2a", 0, 0, 0], ["Ta", "2b", 0, 0, 0.5], ["O", "4e", 0, 0, 0.2645], ["O", "8h", 0.2394, 0.29, 0]], "relaxed_in": "r²SCAN", "starting_structure": "a calculated one from the Materials Project"}, "ground_state": {"method": "r²SCAN", "program": "our DFT code", "energy_above_hull_meV_per_atom": 0, "magnetic_order": "none"}, "notes_on_the_results": {"notes": ["Aligned by the mean electrostatic potential, HSE06's valence-band top lies 0.73 eV below r²SCAN's, and its conduction-band bottom 0.28 eV above r²SCAN's, whose gap is 4.05 eV with the supercell's settings. These values leave out spin–orbit coupling, which narrows the ground state's gap by 0.07 eV. Unless it is said below, a deep level stays put while those edges move, so its depth changes by that edge's shift.", "The formation energies and levels are from single points in our DFT code with r²SCAN, at the same k-point, on the structures that VASP relaxed: the perfect cell's and the defect's at charges of +1, 0 and −1, and also as the trapped electron distorts it. The elements' energies are our DFT code's too, as the chemical potentials are. The structures, the spins, the orbitals that decide which states count and the relaxation that follows a capture are VASP's. So are r²SCAN's own gap and band edges above, and the energy by which the perfect crystal traps a carrier, which therefore compares only roughly with the energies here.", "At the level (+1/0) the electron is localised on a single Ta (one with 6 O neighbours). Its energy is taken from the orbital that it fills, in the distorted cell with that orbital empty, since r²SCAN would spread it out, and moves with the conduction-band bottom from r²SCAN to HSE06. It isn't known whether the defect can turn negative, since no starting structure put a second electron into the first one's distortion.", "At a charge of +1, it has 6 O at 2.28 to 2.44 Å, where Ba had 12 O at 2.85 to 3.15 Å (of which 6 O are now 3.46 to 3.62 Å away), and lies 0.7 Å off the site. At a charge of 0 the defect has the localised electron. 52% of its orbital is on one Ta, with 16% on one Y nearby. The Ta's 6 bonds to O, of 1.93 to 2.08 Å, lengthen by between 0.01 and 0.07 Å.", "At a charge of −1 it or the atoms near it can rearrange, but the best such structure that was found misses being stable by 0.51 eV where it comes nearest: it has 6 O at 2.32 to 2.58 Å, where Ba had 12 O at 2.85 to 3.15 Å (of which 6 O are now 3.48 to 3.79 Å away), and lies 0.9 Å off the site.", "At a charge of 0 the defect can capture a hole from the valence-band top, which frees 4.64 eV. The atoms then move, by 2.4 amu^½ Å in mass-weighted distance, and give 0.89 eV to phonons, so the emission peaks at 3.76 eV. Of that relaxation, 0.36 eV is the correction for the cell's size, mostly for the ions' polarisation beyond it. The motion and its forces are only those within the cell. By the forces that set off that motion, the phonons' mean energy is 71 meV, and so the Huang–Rhys factor is 12. That makes the band 0.59 eV wide at half its height in the cold, and 0.63 eV at 300 K. The two states' parabolas cross 4.0 eV up, which is the classical barrier to capture without light. Any error in HSE06's gap passes into these energies. Stiff modes rule the phonons' mean energy, so the Huang–Rhys factor is a lower bound. The hole is taken from its band's edge, though by this method it first traps itself in this crystal, by 0.49 eV, which would lower the zero-phonon line by as much. In our tests in GaN, this method's emission peaks were 0.15 to 0.9 eV too low.", "At a charge of −1 the extra electrons spread widely from each of the search's usual starting structures that settled in PBEsol, whose conduction band lies too low. So four distorted starting structures were relaxed again at a k-point where that band lies 0.10 eV higher. The lowest structure that kept those electrons localised was relaxed in r²SCAN at the usual k-point, and kept them there too.", "O₂ is taken as no richer than at 1000 K and 1 bar, and all else is at 0 K. With the Fermi level less than 2.37 eV above the valence-band top its energy is below zero, so it would form until it had pushed the Fermi level back.", "Only the nearest neighbours are listed, so longer bonds may be left out. Where Y has a partly filled d shell, its levels are less sure, since r²SCAN misplaces such a shell. In such a compound of Ta, HSE06's gap may be too wide as well as too narrow, and the levels' depths err with it. The edges' error also passes into the formation energies of charged states, and of those with a shallow or localised carrier."]}, "run_times": {"this_property": ["Our DFT code, HSE06 single point with band energies (10 atoms, 4×4×4 k-mesh, bands at 2 k-points): 33 s on 16 vCPUs (Intel Xeon).", "Our DFT code, r²SCAN single point with band energies (10 atoms, 5×5×5 k-mesh, bands at 4 k-points): 14 s on 4 vCPUs (Intel Xeon).", "Our DFT code, r²SCAN DFPT Γ-point phonons, permittivity and Born charges with their ground state (10 atoms, 4×4×4 k-mesh, further k-points of its own for the field's response): 20 s on 16 vCPUs (AMD EPYC).", "pydefect, finite-size charge corrections, 23 runs: 2 to 4 s each on 4 vCPUs (AMD EPYC), summing to 64 s.", "Our DFT code, r²SCAN single point, 5 runs (60 atoms, 1 k-point): from 13 s (charged cell) to 76 s (spin-polarised) on 4 vCPUs (Intel Xeon), summing to 3.2 min.", "Our DFT code, r²SCAN single point with band energies (10 atoms, 5×5×5 k-mesh, bands at 16 k-points): 16 s on 4 vCPUs (Intel Xeon).", "Its runs, timed or not, include those on the perfect crystal, and any on an element, but not those behind its hull of competing phases."]}}